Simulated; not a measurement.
{"formula": "BaInSiH", "space_group": "P3m1", "property": "refractive index and optical absorption", "method": {"name": "r²SCAN by independent particles, moved to HSE06's gap, without excitons, local fields, phonons or spin–orbit coupling", "program": "dft", "known_error": "In our tests on 54 crystals with direct gaps over 1.2 eV, it missed the refractive index measured below the gap by 3% on average, while Abbe numbers were about a quarter too high, and absorption near the edge was often only half the measured."}, "caution": "Some of these results are doubtful; see the notes after them.", "structure": {"cell": {"a": 4.499, "c": 5.351}, "sites": [["Ba", "1a", 0, 0, 0], ["In", "1b", "1/3", "2/3", 0.4682], ["Si", "1c", "2/3", "1/3", 0.5671], ["H", "1b", "1/3", "2/3", 0.1016]], "relaxed_in": "r²SCAN", "starting_structure": "a calculated one, made by putting other elements into a structure from the Materials Project or the Crystallography Open Database and relaxing it with the learned potential PET-OMat"}, "values": {"refractive_index_at_long_wavelengths": 3.55, "electronic_permittivity": 12.6, "refractive_index_at_589_nm": 4.36, "refractive_index_at_589_nm_by_polarisation": {"across c": 4.66, "along c": 3.69}, "birefringence_at_long_wavelengths": 0.482, "birefringence_at_589_nm": 0.966, "abbe_number": null, "onset_of_direct_absorption_at_1_per_μm_eV": 1.43, "onset_above_band_gap_eV": 0.46, "onset_of_direct_absorption_at_10_per_μm_eV": 1.66, "direct_absorption_at_589_nm_per_μm": 30, "efficiency_of_an_ideal_solar_cell_0.5_μm_thick_by_direct_absorption_percent": 19.6}, "ground_state": {"method": "r²SCAN", "program": "dft", "energy_above_hull_meV_per_atom": 12, "magnetic_order": "none"}, "notes_on_the_results": {"notes": ["Every transition is moved up by 0.26 eV, which makes the least direct gap 1.40 eV, as in HSE06. The band gap in HSE06 is 0.97 eV, and without phonons nothing is absorbed between the two.", "The transition across r²SCAN's least direct gap, at A, is allowed: its Kane energy 2|p|²/m is 12.30 eV, as a mean over polarisations (18 across c and 0.00 along c). That is summed over the 2 transitions within about 0.03 eV of the lowest.", "Some polarisation reaches 1 per μm at 1.41 eV, and at 1.51 eV all of them do, a spread of 0.09 eV. By axis, it is first reached at 1.41 eV across c and 1.51 eV along c.", "Up to 8 eV, the mean ε₂, smoothed by 0.1 eV, has a peak of 19 at 3.0 eV.", "Light of 589 nm lies above the direct gap, so the index there is the real part of a complex one, which we haven't tested and which can change fast with the wavelength. The mean index rises by 0.0181 from 656 to 486 nm, for an Abbe number of 184.4, which doesn't count, since the crystal absorbs at or near those wavelengths.", "Sunlight (AM1.5G) offers 49.7 mA/cm² above the band gap of 0.97 eV, of which a film 500 nm thick on a mirror, with no reflection at its front, absorbs 31.6 by direct transitions. With only the radiative loss of a perfect absorber with that gap, a film's efficiency would be 19.6%. With so indirect a gap a real film also absorbs with a phonon's help, as silicon does, and could be far more efficient.", "Spin–orbit coupling, which is left out, narrows the band gap by 0.06 eV, and may move the onsets by as much.", "The onsets share the error of HSE06's gap. In our tests on 27 semiconductors to which it gave under 1 eV, HSE06 missed the measured gap by 0.2 eV on average.", "The remaining notes are on the crystal's structure and ground state.", "At its size, the gap in r²SCAN is typically 20 to 40% too narrow, by our tests, and can be under half the real one."]}, "run_times": {"this_property": ["HSE06 single point with band energies (4 atoms, 144 k-points, bands at 1 k-point): 5 s on 16 vCPUs (AMD EPYC).", "r²SCAN single point with independent-particle optics (4 atoms, 448 k-points, 38 bands, k·p interpolation between the k-points): 14 s on 4 vCPUs (AMD EPYC).", "r²SCAN single point with independent-particle optics (4 atoms, 448 k-points, 1 k-point for the optics, 12 empty bands): 6 s on 4 vCPUs (AMD EPYC).", "Together these used 2.7 vCPU-minutes."]}}